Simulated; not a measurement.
{"formula": "Mn3FeCr2(PO4)6", "space_group": "P1", "property": "band gap", "method": {"name": "HSE06, without phonons or spin–orbit coupling", "program": "dft", "known_error": "In our tests on 44 magnetic insulators of 3d metals, HSE06 missed the measured gap, mostly an edge of absorption, by 0.7 eV on average, and was usually too wide."}, "notes": ["Whether the gap is direct is judged in the zone of the magnetic cell, which is twice as large as the crystal's primitive cell and folds its bands.", "Excitations within a partly filled d shell can absorb light far below this gap.", "The remaining notes are on the crystal's structure and ground state.", "r²SCAN+U can choose the wrong magnetic order, or give one to a crystal that really has none.", "With a U, an order of the d orbitals can distort a crystal far more than it really does."], "caution": "The crystal's structure or ground state is in some doubt; see the notes after the results.", "values": {"band_gap_eV": 2.76, "gap_type": "indirect, but nearly direct", "least_direct_gap_eV": 2.77, "sizes_of_the_largest_moments_within_atomic_spheres_μB": {"Fe": 3.98, "Mn": 3.28, "Cr": 2.5}}, "structure": {"cell": {"a": 8.193, "b": 8.264, "c": 8.434, "alpha": 61.51, "beta": 62.12, "gamma": 62.16}, "sites": [["Mn", "1a", 0, 0, 0], ["Mn", "1a", 0.2076, 0.2137, 0.2147], ["Mn", "1a", 0.4912, 0.5082, 0.4999], ["Fe", "1a", 0.7001, 0.7132, 0.7144], ["Cr", "1a", 0.3494, 0.3593, 0.3595], ["Cr", "1a", 0.848, 0.8606, 0.856], ["P", "1a", 0.0982, 0.8119, 0.4115], ["P", "1a", 0.2975, 0.6095, 0.9127], ["P", "1a", 0.4005, 0.1122, 0.806], ["P", "1a", 0.6004, 0.9078, 0.3074], ["P", "1a", 0.8088, 0.3998, 0.1048], ["P", "1a", 0.8908, 0.3153, 0.6078], ["O", "1a", 0.0254, 0.8438, 0.2633], ["O", "1a", 0.0911, 0.7702, 0.9297], ["O", "1a", 0.0973, 0.308, 0.4639], ["O", "1a", 0.1702, 0.9713, 0.3688], ["O", "1a", 0.2432, 0.0405, 0.8405], ["O", "1a", 0.2621, 0.607, 0.4244], ["O", "1a", 0.2793, 0.4512, 0.1165], ["O", "1a", 0.3341, 0.5456, 0.7579], ["O", "1a", 0.3626, 0.1833, 0.9563], ["O", "1a", 0.4185, 0.2672, 0.6002], ["O", "1a", 0.4392, 0.1125, 0.296], ["O", "1a", 0.4518, 0.6817, 0.8817], ["O", "1a", 0.53, 0.7525, 0.339], ["O", "1a", 0.6024, 0.4097, 0.2501], ["O", "1a", 0.6057, 0.9534, 0.7901], ["O", "1a", 0.6662, 0.8639, 0.4672], ["O", "1a", 0.7392, 0.3683, 0.5212], ["O", "1a", 0.7543, 0.931, 0.1046], ["O", "1a", 0.7945, 0.6067, 0.9531], ["O", "1a", 0.8348, 0.464, 0.695], ["O", "1a", 0.8648, 0.2439, 0.0257], ["O", "1a", 0.9018, 0.1078, 0.7527], ["O", "1a", 0.9485, 0.7915, 0.6157], ["O", "1a", 0.9604, 0.3581, 0.1856]], "relaxed_in": "r²SCAN+U (U = 1.7 eV on Mn, 2.5 eV on Fe and 1 eV on Cr)", "starting_structure": "a calculated one from the Materials Project"}, "ground_state": {"method": "r²SCAN+U", "program": "dft", "energy_above_hull_meV_per_atom": 77, "band_gap_eV": 1.17, "magnetic_order": "antiferromagnetic"}, "notes_on_the_results": {"notes": ["The remaining notes are on the crystal's structure and ground state.", "The crystal's relaxation began in space group R3 with 36 atoms in the primitive cell, and didn't keep that symmetry."]}, "run_times": {"this_property": ["HSE06 single point with band energies (72 atoms, 8 k-points, bands at 5 k-points, spin-polarised): 5.0 min on 32 vCPUs (Intel Xeon)."]}}